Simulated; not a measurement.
{"step": "SiH2CH2CHCH2* → CH2CHCH2* + SiH2*", "face": "MnP-type RhSi(011)", "about": "Part of a network of reactions for the thermal atomic layer deposition of RhSi on itself. The slab was cut from the crystal at rev-vdW-DF2's lattice (a = 5.570, b = 3.107, c = 6.393 Å), and is 7.0 Å thick, with its lowest 50% of atoms held and Si outermost. In rev-vdW-DF2 it had the lowest surface energy of 38 endings of 9 low-index faces that aren't polar, each in its smallest cell, at chemical potentials midway between those of the film's equilibria with its two neighbouring solids. In rev-vdW-DF2's tests of this slab with Cl, CO and an adatom, a finer k-mesh than the energies' moved an energy of adsorption by up to 0.02 eV (1.2%), and more held layers by 0.05 eV (3.8%), where the percentages are of those energies' mean size. The film is taken to be this form of the crystal, though it may grow in another, or be amorphous.", "method": "Plane-wave PAW DFT in our DFT code. rev-vdW-DF2 made the structures and vibrations, from starts that learned potentials proposed, and r²SCAN+rVV10, optB88-vdW and RPBE are single points on those structures. optB88-vdW is close kin to rev-vdW-DF2, so their agreement shows little, and RPBE has no dispersion, so it binds large fragments too weakly. A star marks what is adsorbed. Each fragment is alone in its cell on a clean face, where a film that grows is crowded and rough. Energies are electronic, with no zero-point energy unless they say so. The slab is Rh48Si48, with its lowest 48 atoms held, in a cell of 1.58 nm² by 25 Å, with a dipole correction. Its k-mesh is 2×2 shifted for structures and 2×2 shifted for energies, which are extrapolated from a Gaussian smearing of 0.2 eV. Each energy had a search for lower electronic states. rev-vdW-DF2's also tested for a magnet, and the other methods have spin only where it found one. Wavenumbers are with the slab held still, so by the reduced mass the stretch of a bond to one of its atoms is too low, by up to about half where that atom is much the lighter. Reactants and products are each at their lowest found, and apart, from runs that aren't among those timed here. Atoms count as bonded within 1.22 times the sum of their covalent radii plus 0.1 Å, and hollows of different stacking aren't told apart.", "search": "The learned potential PET-MAD began 18 scans and 40 guesses with the bonds half made, and refined the lowest, which it also tried at 24 other places. Another learned potential climbed from 32 copies of the lowest tops. A second search began from a low pose of SiH2CH2CHCH2* that DFT had relaxed. DFT tried 3 of the lowest paths, and a lower one may exist. Moves between sites and conformers are taken to be faster than the step. One calculator jumped between all these structures, which is the likely cause of any warning on its trajectory's energy.", "known_errors": ["Against 15 barriers of small molecules on Ru, Rh, Ir and NiAl, derived from measurements (three are those of functionals that match molecular beams, one of them RPBE), the mean absolute error was 0.41 eV (46% of the mean size) in rev-vdW-DF2, 0.50 (55%) in r²SCAN+rVV10, 0.35 (39%) in optB88-vdW and 0.16 (18%) in RPBE. On average rev-vdW-DF2 put the 7 from the gas 0.56 eV (77%) too low, the 5 splittings on the surface 0.29 eV (31%) too low and the 3 recombinations 0.28 eV (22%) too high. In rev-vdW-DF2, 29 differences between them of over 0.2 eV (0.87 on average) were 58% off, and 86% had the right sign. So rev-vdW-DF2 missed our pass mark (0.2 eV and 25%, with differences under 50% off and 85% right in sign). RPBE met it. Trends between faces are barely tested. No measured case had a halogen, a precursor or a large ligand, or was on Mo or a silicide.", "A random 162 steps were searched again on PET-MAD alone, about three times as hard and from another seed. In rev-vdW-DF2 its top was over 0.1 eV lower (about 14% of a typical barrier) in 24, and that much higher in 11. Only 10 of the lower ones were converged saddles that lead to the products, and those were at most 0.5 eV lower.", "As a test of the program alone, VASP made r²SCAN+rVV10 single points on the same structures for 1099 steps of smaller fragments without spin. Its barriers differed from our DFT code's by a mean 0.004 eV (0.6% of their mean size), and by at most 0.03."], "outcome": "On the lowest proposed path DFT found no saddle, and its start relaxed straight to the products. The top is no stationary point: DFT relaxed it with its reacting coordinates held where PET-MAD's path was highest, and with springs on any other bond within the adsorbate that was about to part.", "top_above_the_reactants_eV": {"rev-vdW-DF2": 0.42, "r²SCAN+rVV10": 0.49, "optB88-vdW": 0.33, "RPBE": 0.15, "range": "0.34 eV, 98% of their mean size (0.16 eV without RPBE)"}, "reaction_energy_eV": {"rev-vdW-DF2": 0.09, "r²SCAN+rVV10": 0.13, "optB88-vdW": 0.01, "RPBE": -0.14, "range": "0.27 eV, of values near zero (0.12 eV without RPBE)", "signs": "differ, but only by RPBE's"}, "rates": {"about": "By transition-state theory, at kT/h over the highest in free energy of the top and the two sides, with no tunnelling, diffusion or count of equivalent paths. Where two fragments meet, a constant is per site, and is to be multiplied by both coverages. The adsorbate's atoms vibrate harmonically on a rigid slab, with imaginary modes and those under 50 cm⁻¹ raised to that, which understates the entropy of what is loosely bound.", "°C": [200, 300, 400], "forward": {"rev-vdW-DF2_zero_point_change_to_the_top_eV": -0.01, "rev-vdW-DF2_prefactor_over_the_top_at_300_°C_per_s": "6.6e+13", "log10_rate_constant_per_s": {"rev-vdW-DF2": [9.3, 10.2, 10.8], "r²SCAN+rVV10": [8.5, 9.5, 10.2], "optB88-vdW": [10.3, 11.0, 11.5], "RPBE": [12.2, 12.5, 12.8], "range": [3.7, 3.0, 2.6], "range_without_RPBE": [1.8, 1.5, 1.3]}}, "backward": {"rev-vdW-DF2_zero_point_change_to_the_top_eV": 0.02, "rev-vdW-DF2_prefactor_over_the_top_at_300_°C_per_s": "2.8e+12", "log10_rate_constant_per_s": {"rev-vdW-DF2": [8.7, 9.4, 9.8], "r²SCAN+rVV10": [8.3, 9.0, 9.5], "optB88-vdW": [8.8, 9.5, 9.9], "RPBE": [9.1, 9.7, 10.1], "range": [0.8, 0.7, 0.6], "range_without_RPBE": [0.5, 0.5, 0.4]}}}, "in_rev-vdW-DF2": {"apart": {"SiH2CH2CHCH2*": "C to 1 Rh; C to 1 Si; Si to 2 Rh; H to 1 Rh", "CH2CHCH2*": "C to 1 Si (×2)", "SiH2*": "Si to 2 Rh"}, "along_the_path": {"top": {"eV_against_the_top_on_the_structures_mesh": 0.0, "parting_C6–Si9_Å": 2.18, "bonded": "C to 1 Si; Si to 2 Rh"}, "after": {"eV_against_the_top_on_the_structures_mesh": -0.18, "parting_C6–Si9_Å": 3.23, "bonded": "C to 1 Si; Si to 2 Rh"}}, "at_the_top": {"bonds_to_the_slab_Å": {"C1–Si(s)": [2.03], "Si9–Rh(s)": [2.35, 2.8]}, "own_bonds_Å": {"C1–C4": 1.43, "C4–C6": 1.39, "C6–Si9": 2.18, "Si9–H10": 1.5, "Si9–H11": 1.52}, "bader_charge_e": -0.04, "bader_charges_e": {"C1": -0.48, "C4": 0.0, "C6": -0.31, "Si9": 1.81}, "work_function_eV": {"clean": 4.84, "with_it": 4.35}, "d_band_centre_of_the_bonded_atoms_when_clean_eV": -2.06, "largest_move_of_a_slab_atom_Å": 0.23, "wavenumbers_cm-1": "53 72 111 146 166 166 263 301 382 444 476 687 715 763 777 861 894 940 979 987 1027 1209 1247 1370 1436 1508 1975 2076 2984 3008 3030 3062 3097", "structure_Å": "C1 0.00 0.00 2.21; H2 0.98 0.48 2.33; H3 0.05 -1.09 2.35; C4 -1.09 0.65 2.87; H5 -2.00 0.06 3.02; C6 -1.16 2.01 3.14; H7 -1.90 2.34 3.87; H8 -0.22 2.57 3.15; Si9 -2.23 2.99 1.51; H10 -2.05 4.30 2.22; H11 -3.57 2.43 1.94; Si(s) -0.39 0.17 0.23; Rh(s) -3.16 4.35 -0.75; Rh(s) -1.16 2.34 -0.48"}}, "notes": ["Another path has a saddle in rev-vdW-DF2, at +0.83 eV from this top."], "run_times": ["a search for a fragment's poses with the learned potential PET-MAD (107 atoms): 400 s on 16 vCPUs (AMD EPYC).", "a search for a step's saddles with the learned potential PET-MAD, 2 runs (107 atoms): 1,335 to 2,190 s each on 16 vCPUs (AMD EPYC, Intel Xeon).", "rev-vdW-DF2 search for a saddle and its ends in our DFT code, with the learned potential PET-MAD choosing the steps, 3 runs (107 atoms): 458 to 1,721 s each on 16 vCPUs (AMD EPYC, Intel Xeon).", "rev-vdW-DF2 relaxation of a slab in our DFT code (96 atoms): 34 s on 16 vCPUs (AMD EPYC).", "rev-vdW-DF2 single point on a slab in our DFT code, with a search for lower electronic states, 3 runs (96 to 107 atoms): 30 to 246 s each on 16 vCPUs (AMD EPYC).", "r²SCAN+rVV10 single point on a slab in our DFT code, with a search for lower electronic states, 2 runs (96 to 107 atoms): 138 to 702 s each on 16 vCPUs (AMD EPYC, Intel Xeon).", "optB88-vdW single point on a slab in our DFT code, with a search for lower electronic states, 2 runs (96 to 107 atoms): 26 to 57 s each on 16 vCPUs (AMD EPYC, Intel Xeon).", "RPBE single point on a slab in our DFT code, with a search for lower electronic states, 2 runs (96 to 107 atoms): 19 to 28 s each on 16 vCPUs (AMD EPYC).", "searches for saddles and their ends with a learned potential, and not DFT (107 atoms): 20 s on one shared H100.", "rev-vdW-DF2 force constants of an adsorbate by finite differences in our DFT code, 2 runs (107 atoms): 648 to 705 s each on 16 vCPUs (AMD EPYC)."]}